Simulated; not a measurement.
{"formula": "FeTe2", "space_group": "Pnnm", "property": "relaxed structure and ground state", "method": {"name": "PBE+D3", "program": "dft", "in_general": "The crystal is relaxed with density functional theory in a plane-wave PAW code, using PBE+D3, with spin. That is PBE, a GGA functional, with the D3(BJ) correction for dispersion forces. DFT starts from a learned potential's guess (PET-MAD or PET-OMat) where that lies near the starting structure, and from the starting structure too where the guess goes far. A few collinear magnetic orders are tried wherever a moment survives, and the relaxation keeps the starting symmetry unless such an order lowers it. All this is at 0 K, for perfectly ordered crystals, without zero-point energy, spin–orbit coupling or a Hubbard U.", "caveats": ["Spin–orbit coupling, which is left out, may narrow or close this gap. In our tests on 257 tellurides, pooled over methods from PBE and r²SCAN to hybrids and G₀W₀, it took 0.2 eV off the gap in the median, and up to 0.6."]}, "structure": {"cell": {"a": 5.187, "b": 6.185, "c": 3.845}, "sites": [["Fe", "2a", 0, 0, 0], ["Te", "4g", 0.2268, 0.361, 0]], "relaxed_in": "PBE+D3", "starting_structure": "a calculated one from the Materials Project", "before_relaxation": {"space_group": "Pnnm", "cell": {"a": 5.244, "b": 6.243, "c": 3.874}, "sites": [["Fe", "2a", 0, 0, 0], ["Te", "4g", 0.2243, 0.3628, 0]]}}, "values": {"volume_Å3_per_atom": 20.56, "density_g_per_cm3": 8.38, "formation_energy_eV_per_atom": -0.254, "band_gap_eV": 0.06, "least_direct_gap_eV": 0.63, "magnetic_order": "none"}, "notes_on_the_results": {"notes": ["Relaxed FeTe₂: space group Pnnm, 6 atoms in the primitive cell, 20.56 Å³ per atom, 8.38 g/cm³", "Neighbours: Fe has 6 Te (2 at 2.52 and 4 at 2.54 Å) [FeTe₆ octahedron, angles 82 to 98°]. Te has 3 Fe (1 at 2.52 and 2 at 2.54 Å) and 1 Te at 2.91 Å. The shortest Fe–Fe distance is 3.84 Å.", "Formation energy: −0.254 eV per atom, from ferromagnetic bcc Fe (space group Im-3m) and trigonal Te (space group P3_121).", "Magnetism: no moments. No lower state came from starting with parallel or opposed spins.", "Band gap (PBE+D3): 0.06 eV, indirect, from a point near k = (0.29, 0, 0) to the zone-boundary point k = (0, 0.5, 0.5). The least direct gap is 0.63 eV, at a point near k = (0.17, 0, 0). Spin–orbit coupling, which is left out, may narrow or close this gap. In our tests on 257 tellurides, pooled over methods from PBE and r²SCAN to hybrids and G₀W₀, it took 0.2 eV off the gap in the median, and up to 0.6. Here k is in the reciprocal axes of the conventional cell."]}, "run_times": {"this_calculation": ["The learned potential PET-OMat, first guess at the structure, which DFT may not use (6 atoms): 9 s on 4 vCPUs (AMD EPYC).", "PBE+D3 single point, 13 runs: from 7 s (6 atoms, 280 k-points, light settings) to 40 s (12 atoms, 147 k-points, spin-polarised, light settings) on 4 vCPUs (Intel Xeon), summing to 3.7 min.", "PBE+D3 relaxation (6 atoms, 280 k-points, 6 steps): 15 s on 4 vCPUs (Intel Xeon).", "PBE+D3 single point with band energies, 3 runs (6 atoms, 360 k-points): from 8 s (bands at 7 k-points) to 17 s (bands at 308 k-points) on 4 vCPUs (Intel Xeon), summing to 35 s.", "s-dftd3, D3 dispersion energies at several volumes (6 atoms): 1 s on 4 vCPUs (Intel Xeon).", "Together these used 19 vCPU-minutes."]}}